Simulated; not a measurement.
{"property": "how strain changes a point defect's energies", "host": "B20 CoSi", "formula": "CoSi", "defect": "B on a site of Si", "symbol": "B_Si", "method": "Plane-wave PAW DFT in our DFT code, in a supercell of 128 sites with 4×4×4 k-points, Methfessel–Paxton smearing of 0.2 eV and the defect's own symmetry, at 0 K and without vibrations, dispersion or spin–orbit coupling. It started on that site and was rattled and relaxed, and no other site was searched. PBEsol relaxed the atoms to 0.005 eV/Å without strain, and to 0.01 at each strain of the series. r²SCAN and RPBE each moved the atoms again, without strain. Each method has its own lattice and elastic constants, and its cutoff's middle is 390 eV in PBEsol, 570 eV in r²SCAN and 390 eV in RPBE. Each relaxed cell was searched for lower electronic states of that symmetry. A strained one starts from the unstrained structure and magnetic order, so another form may come lower under strain. Dipoles come from the stress less the perfect supercell's, averaged over the defect's own symmetry.", "known_error": "On about 4×4×4 k-points the main method (PBEsol, or RPBE in Fe, Co and Ni) missed 63 measured volumes of solutes and vacancies in elemental metals by just over 25% of their mean size on average, with every clear sign right, which narrowly fails a mark that was set beforehand. It was worst in iron and for both vacancies that were checked, whose contractions came out about twice the measured ones. No compound was checked. The series' departures from straight lines depend on the k-mesh, and are unsure.", "definitions": "Strain and stress are positive in tension. The conventional cell's a lies along x and its b in the plane of x and y, and tensors are listed as xx, yy, zz, yz, xz and xy. The elastic dipole is minus the formation energy's slope in the strain, with the atoms' chemical potentials fixed. The relaxation volume is that energy's slope in the pressure, where 1 Å³ is 6.24 meV/GPa. It's the crystal's change of volume at a fixed number of sites. An atom's listed neighbours are only its nearest, and may leave out bonds that are over about a tenth longer. Under biaxial strain the crystal is a film on the named plane with a free face, and under uniaxial stress a bar along the named direction with free sides, both by linear elasticity.", "notes": [], "host_crystal": {"space_group": "P2_13", "a_b_c_Å": {"PBEsol": [4.385, 4.385, 4.385], "r²SCAN": [4.382, 4.382, 4.382], "RPBE": [4.458, 4.458, 4.458]}, "volume_per_atom_Å3": {"PBEsol": 10.54, "r²SCAN": 10.52, "RPBE": 11.08}, "bulk_modulus_GPa": {"PBEsol": 241, "r²SCAN": 246, "RPBE": 208}, "elastic_constants_in_PBEsol_GPa": {"C11": 406, "C12": 159, "C44": 131}}, "structure_in_PBEsol": {"point_group_within_0.04_Å": "3", "in_words": "One B has 4 Co at 2.18 to 2.25 Å, and lies on a site of Si, which in the perfect crystal has 7 neighbours at a mean 2.35 Å.", "nearest_atoms_Å": ["B 0.00 0.00 0.00", "Co -2.03 0.09 -0.79", "Co 0.09 -0.79 -2.03", "Co -0.79 -2.03 0.09", "Co 1.30 1.30 1.30"]}, "change_in_the_cell's_moment_μB": {"PBEsol": 0.0, "r²SCAN": 1.8, "RPBE": 0.0}, "guest's_moment_μB": {"PBEsol": 0.0, "r²SCAN": 0.0, "RPBE": 0.0}, "Bader_charges_and_volumes_in_PBEsol": "B -0.14 e and 8.3 Å³; the perfect host's Co -0.54 e and 11.1 Å³; the perfect host's Si +0.54 e and 10.0 Å³", "elastic_dipole_eV": {"PBEsol": [-7.3, -7.3, -7.3, -1.2, -1.2, -1.2], "r²SCAN": [-5.2, -5.2, -5.2, -1.0, -1.0, -1.0], "RPBE": [-6.4, -6.4, -6.4, -1.2, -1.2, -1.2]}, "relaxation_volume_Å3": {"PBEsol": -4.9, "r²SCAN": -3.3, "RPBE": -4.9}, "slopes_of_the_formation_energy": {"meV_per_%_of_biaxial_strain": {"(0 0 1)": {"PBEsol": 89, "r²SCAN": 64, "RPBE": 77}}, "meV_per_%_of_strain_under_uniaxial_stress": {"[1 0 0]": {"PBEsol": 32, "r²SCAN": 23, "RPBE": 28}}}, "agreement_of_the_methods": "Each of the defect's volumes and slopes has 3 methods. Of the 3 that aren't close to zero, they agree on every sign, and their range is a median 29% of the largest size. A repeat with PBEsol in VASP gave no value of the relaxation volume of the defect. Its run didn't finish.", "series_in_PBEsol": {"hydrostatic_pressure": {"volume_change_%": [-1.5, 0.0, 1.5], "pressure_GPa": [3.76, 0.0, -3.48], "defect": {"change_in_formation_energy_meV": [-113, 0, 106], "mean_distance_from_B_to_its_4_nearest_Co_Å": [2.191, 2.197, 2.2]}}, "biaxial_strain_on_(0 0 1)": {"strain_%": [-2.0, -1.0, 0.0, 1.0, 2.0], "stress_GPa": [-9.63, -4.6, 0.0, 4.21, 8.05], "volume_change_per_unit_strain": 1.22, "defect": {"change_in_formation_energy_meV": [-215, -98, 0, 80, 140], "mean_distance_from_B_to_its_4_nearest_Co_Å": [2.186, 2.191, 2.197, 2.199, 2.201]}}, "uniaxial_stress_along_[1 0 0]": {"strain_%": [-1.0, 0.0, 1.0], "stress_GPa": [-3.31, 0.0, 3.02], "volume_change_per_unit_strain": 0.44, "defect": {"change_in_formation_energy_meV": [-36, 0, 28], "mean_distance_from_B_to_its_4_nearest_Co_Å": [2.194, 2.197, 2.197]}}}, "run_times": ["PBEsol relaxation, in our DFT code (128 atoms): 27 s on 32 vCPUs (AMD EPYC).", "PBEsol relaxation and search for lower states of the perfect supercell, in our DFT code (128 atoms): 75 s on 32 vCPUs (AMD EPYC).", "PBEsol relaxation and search for lower states, in our DFT code (128 atoms): 165 s on 32 vCPUs (AMD EPYC).", "PBEsol relaxations and searches for lower states under strain of the perfect supercell, in our DFT code, 3 runs (128 atoms): 165 to 366 s each on 32 vCPUs (AMD EPYC).", "PBEsol relaxations and searches for lower states under strain, in our DFT code, 3 runs (128 atoms): 504 to 1,936 s each on 32 vCPUs (AMD EPYC).", "r²SCAN relaxation and search for lower states of the perfect supercell, in our DFT code (128 atoms): 139 s on 32 vCPUs (AMD EPYC).", "r²SCAN relaxation and search for lower states, in our DFT code (128 atoms): 2,134 s on 32 vCPUs (AMD EPYC).", "RPBE relaxation and search for lower states of the perfect supercell, in our DFT code (128 atoms): 73 s on 32 vCPUs (AMD EPYC).", "RPBE relaxation and search for lower states, in our DFT code (128 atoms): 177 s on 32 vCPUs (AMD EPYC)."]}